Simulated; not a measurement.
{"formula": "BiInS3", "space_group": "P2_1/m", "property": "self-trapping of a carrier as a small polaron", "of": {"carrier": "hole"}, "method": {"name": "r²SCAN+rVV10 supercell at one k-point, searched from several distortions in PBEsol, with the carrier's self-interaction avoided by taking its energy from an orbital of the distorted, neutral cell and its forces from a run with a twentieth of it, and corrected for the cell's size", "program": "VASP 6.6.1, with our DFT code for the permittivities, and pydefect 0.10.1 for the correction", "known_error": "In 34 cases in oxides and halides, of which only three were free holes, it agreed with measurement on whether a carrier traps itself."}, "notes": ["A starting distortion around a single atom was calculated for S and Bi, and for no other element.", "Only a few of the crystal's bonds and sites were distorted, so a trap elsewhere isn't ruled out.", "The values leave out spin–orbit coupling.", "The remaining notes are on the crystal's structure and ground state.", "Without spin–orbit coupling, the gap in r²SCAN+rVV10 of a compound of Pb, Bi or Po can be far wider than the real one, as it is in PbTe and Bi₂Te₃.", "With spin–orbit coupling a gap in r²SCAN+rVV10 is usually too narrow, so it needn't be nearer the real one than the gap without."], "caution": "The crystal's structure or ground state is in some doubt; see the notes after the results.", "structure": {"cell": {"a": 6.535, "b": 3.887, "c": 9.791, "beta": 92.66}, "sites": [["Bi", "2e", 0.1092, 0.25, 0.3512], ["In", "2e", 0.7436, 0.25, 0.9946], ["S", "2e", 0.0713, 0.25, 0.851], ["S", "2e", 0.4269, 0.25, 0.1474], ["S", "2e", 0.748, 0.25, 0.4799]], "relaxed_in": "r²SCAN+rVV10", "starting_structure": "a calculated one from the Materials Project"}, "values": {"trapping_energy_eV": 0.0}, "ground_state": {"method": "r²SCAN+rVV10", "program": "our DFT code", "energy_above_hull_meV_per_atom": 29, "magnetic_order": "none"}, "notes_on_the_results": {"notes": ["The supercell has 50 atoms, and its images lie 10.2 Å apart. In that cell, at one mean-value k-point, away from Γ, VASP relaxed six starting distortions with PBEsol, and then with r²SCAN+rVV10 the lowest that stayed localised and the likeliest that didn't. In r²SCAN+rVV10, at that k-point, the undistorted cell's highest filled orbital is 78% on S and 19% on Bi, counting only what lies within spheres about the atoms.", "No self-trapped hole was found. Held on a pair of S that were 3.61 Å apart, it costs 0.36 eV more than a free hole at the valence-band top, and is on the verge of spreading out. So the trapping energy is given as 0. A large polaron, wider than the cell, isn't ruled out.", "The remaining notes are on the crystal's structure and ground state.", "The crystal lies 29 meV per atom above another structure of this formula, one built by analogy with a form of InSbS₃, in space group Pnma."]}, "run_times": {"this_property": ["Our DFT code, r²SCAN single point, 2 runs (10 atoms): 7 s (36 k-points) and 39 s (150 k-points) on 4 vCPUs.", "Our DFT code, r²SCAN single point with band energies (10 atoms, 36 k-points, bands at 102 k-points): 7 s on 16 vCPUs (Intel Xeon).", "Our DFT code, r²SCAN single point with band energies, 3 runs (10 atoms, 36 k-points): from 11 s (bands at 35 k-points) to 15 s (bands at 46 k-points) on 4 vCPUs (Intel Xeon), summing to 40 s.", "Our DFT code, r²SCAN DFPT Γ-point phonons, permittivity and Born charges with their ground state (10 atoms, 60 k-points, further k-points of its own for the field's response): 84 s on 4 vCPUs (AMD EPYC 9R45).", "pydefect, finite-size charge corrections, 3 runs: 2 to 3 s each on 4 vCPUs (AMD EPYC), summing to 8 s."]}}